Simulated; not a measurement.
{"formula": "Sr3In11", "space_group": "Immm", "property": "shifts of the vibrations at Γ with pressure", "method": {"name": "harmonic modes at Γ, from force constants by perturbation theory in r²SCAN, in cells with 2% less and more volume, with the shape and atoms relaxed", "program": "The DFT code, with our own scripts for the modes and their slopes", "known_error": "In our only test on a metal, Sb, the slope was nearly twice the measured one, while in 14 insulators without moments, half of 62 measured slopes, all under 10 cm⁻¹ per GPa, were met within 0.4."}, "notes": ["A Grüneisen parameter is −d ln ν/d ln V, and a slope is that times the frequency over the bulk modulus, both at zero pressure and 0 K.", "Under 50 cm⁻¹ neither a Grüneisen parameter nor a slope counts as a value, since a small error in the forces can change them much.", "In our tests, two codes' Grüneisen parameters differed by up to 0.15 for lines above 170 cm⁻¹, and mostly by up to 0.4 for those from 90 to 150, and none under 90 was compared. For a line near 90 cm⁻¹ that pressure softens fast, they were −5.9 and −4.4.", "In our tests on 20 non-magnetic metals in r²SCAN, 1.5 times the k-points along each axis changed the highest line's Grüneisen parameter by 3% or less in 18, and by 10 and 14% in the other two.", "The k-points can move a metal's low modes far: in our tests a denser mesh raised one by half in one metal, and made a large imaginary one real in another."], "caution": "Some of these results are doubtful; see the notes after them.", "structure": {"cell": {"a": 4.894, "b": 11.352, "c": 14.349}, "sites": [["Sr", "2a", 0, 0, 0], ["Sr", "4i", 0, 0, 0.3138], ["In", "2d", 0.5, 0, 0.5], ["In", "4h", 0, 0.2, 0.5], ["In", "8l", 0, 0.2755, 0.1476], ["In", "8l", 0, 0.374, 0.341]], "relaxed_in": "r²SCAN", "starting_structure": "a calculated one from the Materials Project"}, "values": {"highest_mode_slope_cm-1_per_GPa": 6.4, "highest_mode_gruneisen_parameter": 1.6, "least_gruneisen_parameter_of_modes_from_50_cm-1": 1.3, "modes": [{"frequency_cm-1": 28, "symmetry": "B2u", "allowed_in": "infrared", "gruneisen_parameter": null, "slope_cm-1_per_GPa": null, "kinetic_energy_and_motion": "In 92%"}, {"frequency_cm-1": 39, "symmetry": "B3g", "allowed_in": "Raman", "gruneisen_parameter": null, "slope_cm-1_per_GPa": null, "kinetic_energy_and_motion": "In 92%"}, {"frequency_cm-1": 39, "symmetry": "B1g", "allowed_in": "Raman", "gruneisen_parameter": null, "slope_cm-1_per_GPa": null, "kinetic_energy_and_motion": "In 100%"}, {"frequency_cm-1": 45, "symmetry": "Ag", "allowed_in": "Raman", "gruneisen_parameter": null, "slope_cm-1_per_GPa": null, "kinetic_energy_and_motion": "In 86%"}, {"frequency_cm-1": 47, "symmetry": "B3u", "allowed_in": "infrared", "gruneisen_parameter": null, "slope_cm-1_per_GPa": null, "kinetic_energy_and_motion": "In 94%"}, {"frequency_cm-1": 48, "symmetry": "B3g", "allowed_in": "Raman", "gruneisen_parameter": null, "slope_cm-1_per_GPa": null, "kinetic_energy_and_motion": "In 95%"}, {"frequency_cm-1": 52, "symmetry": "Au", "allowed_in": "neither Raman nor infrared", "gruneisen_parameter": 1.5, "slope_cm-1_per_GPa": 2.0, "kinetic_energy_and_motion": "In 100%"}, {"frequency_cm-1": 53, "symmetry": "B2g", "allowed_in": "Raman", "gruneisen_parameter": 1.9, "slope_cm-1_per_GPa": 2.5, "kinetic_energy_and_motion": "In 99%"}, {"frequency_cm-1": 62, "symmetry": "B1g", "allowed_in": "Raman", "gruneisen_parameter": 2.4, "slope_cm-1_per_GPa": 3.8, "kinetic_energy_and_motion": "In 100%"}, {"frequency_cm-1": 62, "symmetry": "B2u", "allowed_in": "infrared", "gruneisen_parameter": 1.8, "slope_cm-1_per_GPa": 2.8, "kinetic_energy_and_motion": "In 83%, Sr 17%"}, {"frequency_cm-1": 63, "symmetry": "B1u", "allowed_in": "infrared", "gruneisen_parameter": 1.4, "slope_cm-1_per_GPa": 2.1, "kinetic_energy_and_motion": "In 91%"}, {"frequency_cm-1": 66, "symmetry": "Ag", "allowed_in": "Raman", "gruneisen_parameter": 2.2, "slope_cm-1_per_GPa": 3.7, "kinetic_energy_and_motion": "In 84%, Sr 16%"}, {"frequency_cm-1": 68, "symmetry": "B3g", "allowed_in": "Raman", "gruneisen_parameter": 1.9, "slope_cm-1_per_GPa": 3.4, "kinetic_energy_and_motion": "In 62%, Sr 38%"}, {"frequency_cm-1": 70, "symmetry": "B2u", "allowed_in": "infrared", "gruneisen_parameter": 2.7, "slope_cm-1_per_GPa": 4.7, "kinetic_energy_and_motion": "In 84%, Sr 16%"}, {"frequency_cm-1": 70, "symmetry": "B3u", "allowed_in": "infrared", "gruneisen_parameter": 2.4, "slope_cm-1_per_GPa": 4.2, "kinetic_energy_and_motion": "In 85%, Sr 15%"}, {"frequency_cm-1": 76, "symmetry": "B1u", "allowed_in": "infrared", "gruneisen_parameter": 2.6, "slope_cm-1_per_GPa": 4.9, "kinetic_energy_and_motion": "In 70%, Sr 30%"}, {"frequency_cm-1": 81, "symmetry": "Ag", "allowed_in": "Raman", "gruneisen_parameter": 1.5, "slope_cm-1_per_GPa": 3.0, "kinetic_energy_and_motion": "In 100%"}, {"frequency_cm-1": 83, "symmetry": "B2u", "allowed_in": "infrared", "gruneisen_parameter": 2.2, "slope_cm-1_per_GPa": 4.6, "kinetic_energy_and_motion": "Sr 76%, In 24%"}, {"frequency_cm-1": 84, "symmetry": "B2g", "allowed_in": "Raman", "gruneisen_parameter": 2.1, "slope_cm-1_per_GPa": 4.4, "kinetic_energy_and_motion": "Sr 89%"}, {"frequency_cm-1": 84, "symmetry": "B1u", "allowed_in": "infrared", "gruneisen_parameter": 1.8, "slope_cm-1_per_GPa": 3.8, "kinetic_energy_and_motion": "In 77%, Sr 23%"}, {"frequency_cm-1": 85, "symmetry": "B3u", "allowed_in": "infrared", "gruneisen_parameter": 2.4, "slope_cm-1_per_GPa": 5.0, "kinetic_energy_and_motion": "Sr 89%"}, {"frequency_cm-1": 96, "symmetry": "B2u", "allowed_in": "infrared", "gruneisen_parameter": 2.0, "slope_cm-1_per_GPa": 4.9, "kinetic_energy_and_motion": "Sr 51%, In 49%"}, {"frequency_cm-1": 98, "symmetry": "B1u", "allowed_in": "infrared", "gruneisen_parameter": 2.2, "slope_cm-1_per_GPa": 5.4, "kinetic_energy_and_motion": "Sr 63%, In 37%"}, {"frequency_cm-1": 102, "symmetry": "B3u", "allowed_in": "infrared", "gruneisen_parameter": 2.1, "slope_cm-1_per_GPa": 5.3, "kinetic_energy_and_motion": "Sr 67%, In 33%"}, {"frequency_cm-1": 104, "symmetry": "B3g", "allowed_in": "Raman", "gruneisen_parameter": 1.6, "slope_cm-1_per_GPa": 4.1, "kinetic_energy_and_motion": "In 78%, Sr 22%"}, {"frequency_cm-1": 105, "symmetry": "Ag", "allowed_in": "Raman", "gruneisen_parameter": 2.2, "slope_cm-1_per_GPa": 5.7, "kinetic_energy_and_motion": "Sr 67%, In 33%"}, {"frequency_cm-1": 110, "symmetry": "B2u", "allowed_in": "infrared", "gruneisen_parameter": 1.7, "slope_cm-1_per_GPa": 4.7, "kinetic_energy_and_motion": "In 98%"}, {"frequency_cm-1": 111, "symmetry": "B1u", "allowed_in": "infrared", "gruneisen_parameter": 1.9, "slope_cm-1_per_GPa": 5.3, "kinetic_energy_and_motion": "In 74%, Sr 26%"}, {"frequency_cm-1": 114, "symmetry": "B3g", "allowed_in": "Raman", "gruneisen_parameter": 1.8, "slope_cm-1_per_GPa": 5.2, "kinetic_energy_and_motion": "In 73%, Sr 27%"}, {"frequency_cm-1": 120, "symmetry": "Ag", "allowed_in": "Raman", "gruneisen_parameter": 1.8, "slope_cm-1_per_GPa": 5.4, "kinetic_energy_and_motion": "In 97%"}, {"frequency_cm-1": 121, "symmetry": "B1u", "allowed_in": "infrared", "gruneisen_parameter": 1.9, "slope_cm-1_per_GPa": 5.9, "kinetic_energy_and_motion": "In 69%, Sr 31%"}, {"frequency_cm-1": 126, "symmetry": "B2u", "allowed_in": "infrared", "gruneisen_parameter": 1.5, "slope_cm-1_per_GPa": 4.7, "kinetic_energy_and_motion": "In 88%"}, {"frequency_cm-1": 128, "symmetry": "Au", "allowed_in": "neither Raman nor infrared", "gruneisen_parameter": 1.3, "slope_cm-1_per_GPa": 4.1, "kinetic_energy_and_motion": "In 100%"}, {"frequency_cm-1": 133, "symmetry": "B3u", "allowed_in": "infrared", "gruneisen_parameter": 1.6, "slope_cm-1_per_GPa": 5.2, "kinetic_energy_and_motion": "In 94%"}, {"frequency_cm-1": 134, "symmetry": "B3g", "allowed_in": "Raman", "gruneisen_parameter": 1.7, "slope_cm-1_per_GPa": 5.7, "kinetic_energy_and_motion": "In 100%"}, {"frequency_cm-1": 134, "symmetry": "B1g", "allowed_in": "Raman", "gruneisen_parameter": 1.5, "slope_cm-1_per_GPa": 5.2, "kinetic_energy_and_motion": "In 100%"}, {"frequency_cm-1": 137, "symmetry": "B2g", "allowed_in": "Raman", "gruneisen_parameter": 1.5, "slope_cm-1_per_GPa": 5.3, "kinetic_energy_and_motion": "In 89%"}, {"frequency_cm-1": 152, "symmetry": "Ag", "allowed_in": "Raman", "gruneisen_parameter": 1.7, "slope_cm-1_per_GPa": 6.5, "kinetic_energy_and_motion": "In 100%"}, {"frequency_cm-1": 156, "symmetry": "B1u", "allowed_in": "infrared", "gruneisen_parameter": 1.6, "slope_cm-1_per_GPa": 6.4, "kinetic_energy_and_motion": "In 100%"}], "bulk_modulus_GPa": 40, "percent_change_of_axes_for_1_percent_of_volume": {"a": 0.28, "b": 0.27, "c": 0.45}}, "ground_state": {"method": "r²SCAN", "program": "dft", "energy_above_hull_meV_per_atom": 7, "magnetic_order": "none"}, "notes_on_the_results": {"notes": ["If it's really a metal, free electrons largely hide the infrared lines.", "A separate calculation of its harmonic spectrum, by frozen waves, found no imaginary mode at its own wavevectors."]}, "run_times": {"this_property": ["r²SCAN relaxation in a fixed cell, 8 runs (14 atoms, 288 k-points): from 12 s (2 steps) to 42 s (3 steps) on 16 vCPUs, summing to 3.1 min.", "r²SCAN DFPT Γ-point phonons with their ground state, 3 runs (14 atoms, 288 k-points): 75 to 76 min each on 16 vCPUs, summing to 3.8 h.", "Together these used 61 vCPU-hours."]}}